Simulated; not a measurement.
{"film": "amorphous In–Zn oxide (In:Zn = 2:1)", "defect": "one added H", "method": "Plane-wave PAW DFT in VASP 6.6.1, with the potentials In_d, Ga_d_GW, Zn, O and H, at 450 eV, in a periodic amorphous cell of about 72 metal atoms, made self-consistent at the one k-point (¼, ¼, ¼). Each run begins with a rough one in PBEsol, which in a charged cell gives a BRMIX warning, as it starts from neutral atoms. Every run is a single point at a structure that r²SCAN relaxed in our DFT code, in a cell that a learned potential had quenched. A defect's structure is a minimum from a search about one site. It needn't be the lowest there, nor its charge the stable one. The cell has one defect for about 100 O, and a uniform background cancels any charge. Its O are matched to the perfect film's by the least movement, which also names any vacant site, and a distance from the defect is from the nearest of that site and its H. r²SCAN and LAK are meta-GGAs, and HSE06 is a screened hybrid. A shift is a core electron's binding energy, as XPS sees it, less its element's mean in the perfect cell. An initial-state shift has no hole, and is that of the depth of r²SCAN's 1s level, for the metals too. A shift with the hole comes from the cost in total energy of taking an electron from one atom's O 1s, In 3d, Ga 2p or Zn 2p shell and out of the cell, while the valence electrons relax, without spin, and the atoms and the other core electrons are held. That cost less the 1s level's depth is set against its mean over eight O, or two atoms of that metal, drawn at random from the perfect cell, and the difference is added to the initial-state shift. A defect's cell is aligned with the perfect one on the levels of the half of the atoms that lie furthest from the defect. The atoms described are any hydroxyl's O, the nearest metal to any H on metal and, where electrons are trapped, the nearby metal or pair of metals whose spheres gain most s electrons in r²SCAN. Beside an H, those must also match the metals that hold the electrons in our DFT code. If that leaves no O or no metal, the most changed one is added, which is that within 4 Å whose 1s level the defect moves most, up or down. In, Ga and Zn count as bonded to O within 2.65, 2.35 and 2.5 Å, and to H within 2.45, 2.2 and 2.25, and H to O within 1.3.", "film's_making": "The film is modelled by 8 cubic, periodic and stoichiometric cells of 168 atoms, with no surface and no hydrogen of their own. A learned potential cooled each from a melt, at 30 K/ps from 1,900 to 700 K, at no pressure. Most compositions were cooled more slowly, but those like this one then tend to crystallise. r²SCAN relaxed the cells to zero pressure, though a cube keeps a shear stress of about 1 GPa, and aged them: it put a vacancy (neutral, and +2) or a proton at each O, or a hydride beside each metal atom, relaxed, undid that and relaxed again, and kept any form that was over 0.04 eV lower with no O–O or metal–metal bond. A wider search can still find lower ones. A sputtered or ALD film isn't made so, and its structure may differ.", "known_errors": "An initial-state shift can have the wrong sign beside a defect: in our first 450 or so defects, r²SCAN's hole added 0.4 to 1.0 eV at a hydroxyl, and took 0.3 to 1.0 eV from a metal with trapped electrons, 0.2 ± 0.1 from a hydride's metal and 0.1 ± 0.2 from an O beside a vacancy. Beside a charged defect that was alone, with no free carriers, the shifts would be roughly 0.2 eV higher for each positive charge and lower for each negative one, which can be 100% of them, and that isn't added. The few drawn atoms leave the zero of the shifts with a hole unsure by about 0.04 eV, or 8% of a shift of 0.5 eV. In five defects' cells, a cutoff of 600 eV or four k-points moved r²SCAN's shifts by at most 0.01 eV, or 2% of their mean size. Between gases, such shifts were within about 5% of those of PySCF with all electrons, though each metal had only two or three gases. No larger cell was tried, and no second code has repeated a film.", "lab_check": "Against hydroxyls' measured O 1s shifts in eight crystalline hydroxides and oxyhydroxides, r²SCAN's were 14% (0.16 eV) off on average, mostly too small, which passes our bar of 25%. LAK's and HSE06's were 12% off. In amorphous InGaZnO₄, ZnGa₂O₄ and ZnAl₂O₄, seven separations of O 1s from a metal's line, less the same in that metal's own oxide, were 92% (0.23 eV) off in r²SCAN, which misses that bar, though the sources themselves scatter by 0.1 to 0.3 eV. The shifts of metal–metal bonds in GaSe and InSe had the right sign and were 33% too small, but are too few for a test. No shift at a vacancy or a hydride was checked.", "series": "XPS shifts: added H atoms in amorphous In–Zn oxide (In:Zn = 2:1)", "cell": {"name": "cell 2, site 156", "atoms_with_no_defect": "In48 Zn24 O96", "side_Å": 13.0, "film's_density_g/cm³": 6.48}, "charge": "+1", "hydrogen_is": "a hydroxyl", "atoms_within_4_Å_of_the_defect_or_described_below,_by_their_numbers_in_this_cell,_xyz_in_Å": "H 168: 0.00 0.00 0.00; O 149: -0.90 0.39 -0.16; O 123: 1.45 -0.52 0.79; Zn 65: -2.03 -0.95 0.91; In 33: -1.11 0.73 -2.33; In 9: 1.74 1.49 1.49; O 95: -0.07 0.88 2.61; Zn 51: -1.22 2.05 1.40; O 143: 1.00 0.11 -2.63; In 11: 0.64 -1.27 2.54; Zn 48: 1.10 2.80 -1.11; O 156: 2.75 1.73 -0.48; O 166: -1.27 -2.17 2.20; O 134: 0.63 3.20 0.84; Zn 69: 3.00 -1.52 0.28; O 112: -2.44 -2.52 -0.19; O 104: -0.51 2.79 -2.13; O 105: -3.15 0.39 1.71; O 158: -2.01 -1.19 -2.76; In 44: 1.39 -2.04 -2.85; O 150: 3.08 -1.58 -1.75; O 92: -2.71 2.81 0.24; In 43: 3.22 0.49 -2.18", "about_this_form": ["The film doesn't go back once this defect is undone, so its changes include a lasting rearrangement."], "atoms": [{"line": "O 1s of atom 149", "is": "a hydroxyl's O", "neighbours_(and_how_many_O_each_metal_has)": "Zn at 2.05 Å (4 O), In at 2.21 Å (6 O), Zn at 2.30 Å (5 O); H at 0.996 Å", "from_the_defect_Å": 1.0, "in_the_perfect_film": "Zn at 1.97 Å (4 O), Zn at 1.97 Å (4 O), In at 2.17 Å (6 O), In at 2.30 Å (6 O)", "moved_from_there_Å": 0.7, "initial-state_shift_in_r²SCAN_eV": 0.65, "of_which_the_change_from_the_perfect_film_eV": 0.58, "shift_with_the_hole_eV": {"r²SCAN": 1.32, "LAK": 1.45, "HSE06": 1.31}}, {"line": "Zn 2p of atom 51", "is": "the most changed metal within 4 Å", "neighbours": "O at 2.04, 2.04, 2.06, 2.25 and 2.30 Å; nearest metal In at 3.01 Å", "from_the_defect_Å": 2.76, "in_the_perfect_film": "O at 1.97, 1.97, 2.03 and 2.07 Å; nearest metal In at 2.88 Å", "moved_from_there_Å": 0.26, "initial-state_shift_in_r²SCAN_eV": 0.1, "of_which_the_change_from_the_perfect_film_eV": -0.24, "shift_with_the_hole_eV": {"r²SCAN": 0.29, "LAK": 0.4, "HSE06": 0.31}}], "other_atoms_within_4_Å": {"columns": "the atom (and its neighbours), its distance from the defect in Å, its initial-state shift in r²SCAN, and the change in that from the perfect film, in eV", "rows": ["O 123 (In2Zn) 1.73 -0.17 0.18", "Zn 65 (4 O) 2.42 0.00 -0.17", "In 33 (6 O) 2.68 -0.04 -0.01", "In 9 (5 O) 2.73 -0.09 0.00", "O 95 (In3Zn) 2.75 -0.08 0.01", "O 143 (In4) 2.82 0.14 -0.01", "In 11 (5 O, was 6 O) 2.91 -0.38 0.07", "Zn 48 (4 O) 3.20 0.06 -0.03", "O 156 (In3Zn) 3.28 0.10 0.07", "O 166 (In3Zn) 3.34 -0.32 -0.12", "O 134 (In2Zn2) 3.36 0.23 -0.09", "Zn 69 (4 O) 3.37 -0.25 -0.10", "O 112 (In2Zn2) 3.51 -0.22 -0.03", "O 104 (InZn3) 3.55 0.20 -0.04", "O 105 (In2Zn, was In3Zn) 3.61 -0.21 0.04", "O 158 (In3Zn, was In4) 3.62 0.04 -0.15", "In 44 (5 O) 3.77 0.47 -0.02", "O 150 (In3Zn) 3.87 0.02 -0.17", "O 92 (In2Zn2, was In2Zn) 3.91 -0.17 0.28", "In 43 (6 O) 3.92 0.11 0.05"]}, "initial-state_shifts_in_r²SCAN_of_the_cell's_95_O_other_than_a_hydroxyl's": {"mean_change_from_the_perfect_film_of_the_12_within_4_Å_eV": 0.0, "greatest_eV": {"here": 0.78, "at_the_same_sites_in_the_perfect_film": 0.72}, "number_over_+0.8_eV": {"here": 0, "at_the_same_sites_in_the_perfect_film": 0}}, "rough_addition_to_the_shifts_beside_the_defect_if_it_were_alone,_with_no_background_or_free_carriers,_as_a_point_charge_in_the_film's_calculated_static_permittivity_eV": 0.18, "mean_seconds_for_one_hole_on_16_vCPUs,_with_the_last_two_starting_from_r²SCAN's_orbitals": {"the start in PBEsol": 222, "r²SCAN": 434, "LAK": 423, "HSE06": 1994}, "run_times": ["r²SCAN ground state, with core levels and field gradients, in VASP, 2 runs (168 to 169 atoms): 684 to 731 s each on 16 vCPUs (AMD EPYC).", "single points with a core hole in r²SCAN, then LAK, then HSE06, in VASP, 2 runs (169 atoms): 2,560 to 3,589 s each on 16 vCPUs (AMD EPYC, Intel Xeon).", "LAK ground state, with core levels and field gradients, in VASP (169 atoms): 1,063 s on 16 vCPUs (Intel Xeon).", "HSE06 ground state, with core levels and field gradients, in VASP (169 atoms): 3,482 s on 16 vCPUs (AMD EPYC)."]}